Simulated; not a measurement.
{"formula": "Cu2O3", "space_group": "Fdd2", "property": "point defect", "of": {"defect": "Ho on Cu's site"}, "method": {"name": "DD-RSH-CAM supercell at one k-point, with the atoms held where r²SCAN left them after a search in PBEsol, and corrected for its size, with the 4f electrons of Ho held in the core, as many as Ho³⁺ has", "program": "VASP 6.6.1, with our DFT code for the band gap and the permittivities, and pydefect 0.10.1 for the correction", "known_error": "This sort of defect wasn't checked systematically, but donors' levels deeper than 0.1 eV were 0.4 eV from measured ones on average, and anion vacancies' 0.2 eV; any level at which the 4f shell of Ho gains or loses an electron is missing, and so is any charge that needs one."}, "notes": ["Charges from +2 to −2 were calculated, in a supercell of 80 atoms whose images lie 9.6 Å apart. There, at one mean-value k-point, away from Γ, VASP relaxed 16 defect structures with PBEsol, and then, with r²SCAN, the best at each charge that the defect held. A relaxation stops, often at its first step in the second functional, once it is predicted to gain under 4 meV more in the first or 8 meV in the second, and that gain is counted. One that runs out of steps may have up to 50 meV left. The size correction (after Kumagai and Oba) uses a static permittivity of 11.3 to 17.8 by axis, from our DFT code's perturbation theory with r²SCAN. That functional gives this crystal a direct gap of only 0.42 eV, so the permittivity is a rough one, from a coarse k-mesh that avoids the points of high symmetry.", "An electron that might trap itself beside it wasn't sought."], "caution": "Some of these results are doubtful; see the notes after them.", "values": {}, "structure": {"cell": {"a": 9.577, "b": 11.875, "c": 3.446}, "sites": [["Cu", "16b", 0.1165, 0.2031, 0], ["O", "8a", 0, 0, 0.0763], ["O", "16b", 0.018, 0.3318, 0.1223]], "relaxed_in": "r²SCAN", "starting_structure": "a calculated one from the Alexandria database"}, "ground_state": {"method": "r²SCAN", "program": "our DFT code", "energy_above_hull_meV_per_atom": 73, "magnetic_order": "none"}, "notes_on_the_results": {"notes": ["Those differ slightly, which adds to the error of any difference between the runs, and can by itself fail a check.", "VASP then ran DD-RSH-CAM on three of the defect's structures and on the perfect cell, with the atoms held. Those are the states that were stable in r²SCAN or might become so, and the hybrid hasn't tested any other charge. The valence-band top is the perfect cell's highest level, moved by r²SCAN's step from its k-point to the true top, and the gap of 1.9 eV is DD-RSH-CAM's by our DFT code. DD-RSH-CAM's share of exact exchange falls from 100% at short range to 7% at long range, which is the inverse of the crystal's electronic permittivity, and is half way between at 0.3 Å. In our tests DD-RSH-CAM gives Cu₂O its measured gap, but makes those of CuCl, CuBr and CuI 0.5 to 0.8 eV too wide.", "Its levels in DD-RSH-CAM aren't settled, since not every run finished soundly.", "Counting from the valence-band top, the study from r²SCAN's energies, in HSE06's gap of 1.5 eV, has (+1/0) at 0.96 eV. That puts (+1/0) 0.58 eV below HSE06's conduction-band bottom.", "These further numbers aren't settled. By DD-RSH-CAM's own states, at +2 and 0, (+2/0) lies 0.49 eV above the valence-band top.", "The remaining notes are on the crystal's structure and ground state.", "In r²SCAN, a gap as narrow as this crystal's is often half the real one, or less."]}, "run_times": {"this_property": ["Our DFT code, r²SCAN DFPT permittivity and Born charges with their ground state (10 atoms, 384 k-points, further k-points of its own for the field's response): 31 s on 16 vCPUs (AMD EPYC).", "Our DFT code, RPA@r²SCAN dielectric matrix at one q-point with its ground state (10 atoms, 5 k-points, 880 empty bands, 150 eV screening cutoff): 17 s on 4 vCPUs (Intel Xeon).", "Our DFT code, DD-RSH-CAM single point (10 atoms, 192 k-points): 59 s on 16 vCPUs (Intel Xeon).", "Our DFT code, DD-RSH-CAM's screened stand-in single point with band energies (10 atoms, 192 k-points, bands at 3 k-points): 2.2 min on 16 vCPUs (Intel Xeon).", "Our DFT code, r²SCAN single point (10 atoms, 160 k-points): 12 s on 4 vCPUs (Intel Xeon).", "Our DFT code, HSE06 single point with band energies (10 atoms, 192 k-points, bands at 3 k-points): 3.2 min on 16 vCPUs (Intel Xeon).", "Our DFT code, r²SCAN single point with band energies (10 atoms, 192 k-points, bands at 4 k-points): 13 s on 4 vCPUs (Intel Xeon).", "Our DFT code, r²SCAN DFPT permittivity and Born charges with their ground state (10 atoms, 81 k-points): 12 min on 4 vCPUs (Intel Xeon).", "Our DFT code, r²SCAN DFPT Γ-point phonons with their ground state (10 atoms, 81 k-points): 15 min on 16 vCPUs (AMD EPYC).", "pydefect, finite-size charge corrections, 16 runs: 2 to 4 s each on 4 vCPUs, summing to 40 s.", "Its runs, timed or not, include those on the perfect crystal, and the semilocal search for the defect's structures."]}}